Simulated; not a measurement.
{"what": "the N 1s, Hf 4f, Ti 2p and O 1s XPS lines at a defect", "defect": "interstitial N", "place": "2.1 Å from the electrode's outer plane at interface 1", "stack": "amorphous HfO₂ and amorphous SiO₂ between TiN(001) electrodes with 1.7 more O per nm²", "series": ["XPS lines: Interstitials at interface 1, in a stack of amorphous HfO₂ and amorphous SiO₂ between TiN(001) electrodes with 1.7 more O per nm², by the element"], "model": "The clean cell has 311 atoms and an area of 116 Å², with sides of 10.8 and 10.8 Å. It repeats the electrode and the oxide with no vacuum, so it's a shorted capacitor with two interfaces, whose outer planes of metal are 23.0 Å apart. The amorphous HfO₂ lies at interface 1 and reaches 12.2 Å from it, and the amorphous SiO₂ at interface 2. The electrode is 5 atomic planes of rock-salt TiN(001). It has r²SCAN's lattice. The oxide has 2 O atoms beyond its formula for each interface. So thin a glass lies partly in layers along the electrodes. The clean stack has fields of its own, which a charged defect feels: its bands fall towards the boundary between the oxides from both sides, by about 1.2 eV through the SiO₂. The learned potential PET-MAD melted the oxide and cooled it over 19 ps to its bulk's density, with springs that kept the electrode whole, the silica fully bonded and the layers from mixing. r²SCAN took the lowest of 3 such stacks, tried 56 local disturbances on it (none of the last round lowered it by over 0.06 eV), and relaxed its atoms and period. It is one model, and a real interface has many structures. A barrier comes from a straight line through the oxide's inner potentials, extended towards the metal, though in a glass they can bend. ", "method": "XPS binding energies by ΔSCF in VASP 6.6.1, with plane waves to 420 eV and PAW potentials, in the meta-GGA r²SCAN, the meta-GGA LAK and the GGA PBEsol, each self-consistent. A binding energy is the total energy with one core electron taken from one atom, less the ground state's, with the atoms held. The valence electrons relax about the hole. The hole is spherical and has no spin, and the other core electrons are frozen, so there are no multiplets, spin–orbit splittings, satellites or widths. The structures were relaxed beforehand in our DFT code's r²SCAN. The runs have the one k-point (¼, ¼, 0), 0.2 eV of Gaussian smearing and no spin. The electron goes to the Fermi level, so the cell stays neutral. The hole's periodic images are removed by this study's own model of a Gaussian charge between grounded plates, with the oxide's calculated optical permittivity. The metal's electrons screen the hole, partly on its own atom, whose gain is counted in the bands within about 1 eV of the Fermi level. Holes are made only in the metal and within about 5.5 Å of it, since in so small a cell a further one and its images can pull the oxide's conduction band down to the Fermi level. The defect has the lowest form that a search found near its site, from starts that were built by rule or proposed by learned potentials. It's named as it was built, and its bonds show what it became. Only a few of the added and near atoms have a hole. Most near ones were picked for a bond to an added atom or for the largest change of their potential in our DFT code, so they aren't typical. The Fermi level sets its charge. Its own images are removed by that model too, with the static permittivity and a charge that is fitted to the far atoms' levels. The PAW files are Hf_sv_GW, N, O, Si_GW and Ti_sv. Where mixing didn't settle, a run went on by direct minimisation, and any error from FEXCP is that first try's.", "known_errors": "Against measurements, this study's HSE06 values (r²SCAN's at metals) were off on average by 0.32 eV (28.4%) in 55 shifts of atoms at interfaces or defects (with the right sign in 50 of the 51 of 0.3 eV or more), 0.33 eV (12.1%) in 16 shifts between layers (with the right sign in 16 of the 16 of 0.3 eV or more) and 0.42 eV (42% of a typical shift of 1 eV) in 38 lines counted from another element's or from a metal's Fermi level. Our marks are 25% with nine right signs in ten for each of the first two groups, and 0.5 eV for the third. By those, the first misses. Without GeO₂'s values, whose miss led us to change Ge's PAW file, the first group was 0.29 eV (26.6%) off, and the first misses. 49 more measured values have no calculated one. A measured peak's assignment to a bonding is itself often inferred, and some were measured on another shell, as Ga's and Ge's 3d. Of the shifts in the first two groups, O's 12 were 0.50 eV (32.1%) off. As a test of the frozen core, HSE06's shifts between gas molecules were set against all-electron ΔSCF in PySCF: N 1s was, on average over 5 shifts, 0.07 eV (2%) off; Hf 4f was, on average over 3 shifts, 0.29 eV (21%) too large; Ti 2p was, in one shift, 0.29 eV (7%) too large; O 1s was, on average over 15 shifts, 0.02 eV (1%) off. The oxide's binding energies include this model's interface dipole, and are probably too high: against 18 measurements, such stacks' barriers for electrons in our DFT code's HSE06 were 0.8 eV off on average (25%) with oxidised interfaces and 1.3 eV (42%) with stoichiometric ones, mostly too low. In r²SCAN, in two stacks on Ru, a 4 × 4 mesh of k-points lowered the metal's line by 0.12 to 0.13 eV, which can be most of a metal atom's shift, and six of the oxide's by up to 0.06 eV (6% of a shift of 1 eV). In four stacks, twice the area moved eight of the oxide's lines by −0.07 to +0.12 eV. It raised most those whose hole draws part of an electron into the oxide, as happens where the barrier is low. ", "notes": ["With the defect, the added N312 has taken the site of O175, which has moved by 2.4 Å; 16 bonds beyond the defect's own atoms have formed or broken, so the changes include a rearrangement of the stack.", "The clean stack has fields of its own, which a charged defect feels: its bands fall towards the boundary between the oxides from both sides, by about 1.2 eV through the SiO₂. ", "No value is given where the hole and its periodic images pull an empty level of the oxide down to the Fermi level, and so draw electrons from the metal, which sudden photoemission need not do. That is so in r²SCAN, LAK and PBEsol for Hf132 in the clean stack, Hf195 in the clean stack and Hf230 in the clean stack.", "A hole within 3.5 Å of the metal can take much of an electron from it. Its value is then that of this well-screened state, which lies up to about 1 eV under the poorly screened one, may hold only part of the line's intensity, and doesn't count in a mean line. That is so in r²SCAN, LAK and PBEsol for Hf199 in the clean stack."], "conventions": "A shift is positive where the binding energy is higher, and counts from a layer's mean line in the clean stack: N 1s and Ti 2p from that of the electrode and Hf 4f and O 1s from that of the amorphous HfO₂. A mean line is that of the layer's regular inner atoms, with their mean initial state and the mean screening of up to three of them. In the oxide they are those 3 to 5.5 Å from the metal, which screens them more than it would a thick film, and so unevenly that this zero is uncertain by a few tenths of an eV. A shift's initial-state part is that of the core's Kohn–Sham level in the ground state, and its final-state part is the rest, which comes from how the hole is screened. Each binding energy is calculated as a difference from the same line in a gas, and put on an absolute scale by the measured N 1s at 405.56 eV in NH₃ (as given in Huang, J. Chem. Theory Comput., 20, 7990, 2024), Ti 2p₃/₂ at 465.4 eV in TiCl₄ (as given in Kahk, Faraday Discuss., 236, 364, 2022) and O 1s at 539.9 eV in H₂O (as given in Huang, J. Chem. Theory Comput., 20, 7990, 2024). A shift uses no measured value. Bader charges are our DFT code's, in r²SCAN, without the hole. Atoms keep their numbers in the clean stack. A depth counts from the plane that divides two layers, which an interface's own atoms can lie on either side of. Added atoms follow the last. A change is an atom's binding energy with the defect, less its own in the clean stack. Places in Å count from the defect's centre, with z across the layers.", "mean_lines_of_the_clean_stack": [{"line": "Ti 2p", "layer": "electrode", "inner_atoms": 13, "of_which_a_hole_counts_in_the_mean": 1, "shift_eV": "the zero", "Ti 2p₃/₂ binding energy from the Fermi level, eV": {"r²SCAN": 455.13, "LAK": 455.0, "PBEsol": 455.57}, "standard_deviation_of_their_initial_state_shifts_in_PBEsol_eV": 0.04}, {"line": "N 1s", "layer": "electrode", "inner_atoms": 13, "of_which_a_hole_counts_in_the_mean": 1, "shift_eV": "the zero", "N 1s binding energy from the Fermi level, eV": {"r²SCAN": 397.18, "LAK": 397.12, "PBEsol": 397.4}, "standard_deviation_of_their_initial_state_shifts_in_PBEsol_eV": 0.04}, {"line": "Hf 4f", "layer": "amorphous HfO₂", "inner_atoms": 5, "of_which_a_hole_counts_in_the_mean": 0, "shift_eV": "the zero", "standard_deviation_of_their_initial_state_shifts_in_PBEsol_eV": 0.24}, {"line": "O 1s", "layer": "amorphous HfO₂", "inner_atoms": 14, "of_which_a_hole_counts_in_the_mean": 3, "shift_eV": "the zero", "O 1s binding energy from the Fermi level, eV": {"r²SCAN": 531.36, "LAK": 531.4, "PBEsol": 531.33}, "standard_deviation_of_their_initial_state_shifts_in_PBEsol_eV": 0.29, "part of the line that is screening by the other layers, in the continuum model, eV": -0.28}, {"line": "O 1s", "layer": "amorphous SiO₂", "inner_atoms": 12, "of_which_a_hole_counts_in_the_mean": 3, "shift_eV": {"r²SCAN": 1.3, "LAK": 1.36, "PBEsol": 1.25}, "O 1s binding energy from the Fermi level, eV": {"r²SCAN": 532.67, "LAK": 532.76, "PBEsol": 532.59}, "standard_deviation_of_their_initial_state_shifts_in_PBEsol_eV": 0.3, "part of the line that is screening by the other layers, in the continuum model, eV": -0.7}], "the_same_atoms_in_the_clean_stack": [{"atom": "Hf199", "place": "2.6 Å into the amorphous HfO₂ from the electrode's outer plane at interface 1", "bonds_angstrom": {"O224": 1.969, "O219": 2.043, "O175": 2.095, "O233": 2.129, "O158": 2.241, "N111": 2.378}, "bader_charge": 2.65, "Hf 4f binding energy from the Fermi level, less that of gaseous HfF₄ from the vacuum, eV": {"r²SCAN": -8.42, "LAK": -8.27, "PBEsol": -8.47}, "its_gain_of_electrons_with_the_hole_in_r²SCAN": 0.5}, {"atom": "Ti129", "place": "in the electrode's outer plane at interface 1", "bonds_angstrom": {"N99": 2.017, "N127": 2.034, "N121": 2.057, "N111": 2.156, "N122": 2.203}, "bader_charge": 1.84, "Ti 2p shift, eV": {"r²SCAN": 0.01, "LAK": 0.0, "PBEsol": -0.02}, "parts_of_PBEsol's_shift_eV": {"initial_state": 0.05, "final_state": -0.07}, "Ti 2p₃/₂ binding energy from the Fermi level, eV": {"r²SCAN": 455.13, "LAK": 455.0, "PBEsol": 455.55}}, {"atom": "O155", "place": "4.0 Å into the amorphous HfO₂ from the electrode's outer plane at interface 1", "bonds_angstrom": {"Hf235": 2.126, "Hf195": 2.141, "Hf137": 2.153, "Hf205": 2.445}, "bader_charge": -1.36, "O 1s shift, eV": {"r²SCAN": -0.01, "LAK": -0.02, "PBEsol": 0.01}, "parts_of_PBEsol's_shift_eV": {"initial_state": -0.02, "final_state": 0.03}, "O 1s binding energy from the Fermi level, eV": {"r²SCAN": 531.35, "LAK": 531.38, "PBEsol": 531.34}, "its_gain_of_electrons_with_the_hole_in_r²SCAN": 0.0}], "with_the_defect": [{"place": "2.1 Å into the amorphous HfO₂ from the electrode's outer plane at interface 1", "new_bonds_angstrom": {"Ti129–N312": 1.88, "Hf136–O197": 2.54, "O142–Hf172": 2.77, "O142–Hf204": 2.76, "O150–Hf220": 2.16, "O154–Hf218": 2.39, "O175–Hf200": 2.05, "Hf182–O183": 2.7, "Hf182–O288": 2.2, "Hf199–N312": 2.12, "Hf201–N312": 2.1}, "broken_bonds_angstrom": {"N111–Hf199": 2.99, "O134–Hf220": 3.15, "Hf136–O142": 3.56, "O144–Hf182": 2.86, "O146–Hf182": 3.05, "O175–Hf201": 4.26, "O183–Hf200": 3.49, "O203–Hf204": 3.21}, "atoms_with_a_hole": [{"atom": "N312", "which": "added", "place": "2.1 Å into the amorphous HfO₂ from the electrode's outer plane at interface 1", "bonds_angstrom": {"Ti129": 1.876, "Hf201": 2.102, "Hf199": 2.115}, "bond_angles_degrees": [100, 114, 116], "bader_charge": -1.62, "N 1s shift, eV": {"r²SCAN": -1.21, "LAK": -1.21, "PBEsol": -1.23}, "parts_of_PBEsol's_shift_eV": {"initial_state": -1.45, "final_state": 0.22}, "N 1s binding energy from the Fermi level, eV": {"r²SCAN": 395.96, "LAK": 395.9, "PBEsol": 396.17}, "its_gain_of_electrons_with_the_hole_in_r²SCAN": 0.0}, {"atom": "Hf199", "which": "bonded to the added N", "place": "2.9 Å into the amorphous HfO₂ from the electrode's outer plane at interface 1", "bonds_angstrom": {"O224": 1.997, "O175": 2.056, "N312": 2.115, "O233": 2.133, "O219": 2.167, "O158": 2.282}, "bader_charge": 2.67, "Hf 4f binding energy from the Fermi level, less that of gaseous HfF₄ from the vacuum, eV": {"r²SCAN": -8.61, "LAK": -8.43, "PBEsol": -8.67}, "its_gain_of_electrons_with_the_hole_in_r²SCAN": 0.27, "change_eV": {"r²SCAN": -0.19, "LAK": -0.16, "PBEsol": -0.2}, "parts_of_PBEsol's_change_eV": {"initial_state": -0.51, "final_state": 0.31}}, {"atom": "Ti129", "which": "bonded to the added N", "place": "0.3 Å outside the electrode's outer plane at interface 1", "bonds_angstrom": {"N312": 1.876, "N127": 2.068, "N111": 2.126, "N121": 2.129, "N122": 2.203, "N99": 2.408}, "bader_charge": 1.99, "Ti 2p shift, eV": {"r²SCAN": 0.69, "LAK": 0.74, "PBEsol": 0.55}, "parts_of_PBEsol's_shift_eV": {"initial_state": 0.26, "final_state": 0.29}, "Ti 2p₃/₂ binding energy from the Fermi level, eV": {"r²SCAN": 455.82, "LAK": 455.74, "PBEsol": 456.13}, "change_eV": {"r²SCAN": 0.68, "LAK": 0.74, "PBEsol": 0.57}, "parts_of_PBEsol's_change_eV": {"initial_state": 0.21, "final_state": 0.36}}, {"atom": "O155", "which": "3.6 Å from the defect's centre", "place": "4.1 Å into the amorphous HfO₂ from the electrode's outer plane at interface 1", "bonds_angstrom": {"Hf195": 2.076, "Hf235": 2.215, "Hf137": 2.306, "Hf205": 2.492}, "bader_charge": -1.36, "O 1s shift, eV": {"r²SCAN": -0.49, "LAK": -0.49, "PBEsol": -0.42}, "parts_of_PBEsol's_shift_eV": {"initial_state": -0.35, "final_state": -0.07}, "O 1s binding energy from the Fermi level, eV": {"r²SCAN": 530.87, "LAK": 530.92, "PBEsol": 530.91}, "its_gain_of_electrons_with_the_hole_in_r²SCAN": 0.0, "change_eV": {"r²SCAN": -0.48, "LAK": -0.46, "PBEsol": -0.43}, "parts_of_PBEsol's_change_eV": {"initial_state": -0.33, "final_state": -0.1}}], "near_atoms_angstrom": {"N312": [0.0, 0.0, 0.0], "Ti129": [0.29, -0.16, -1.85], "Hf201": [-0.1, 2.09, 0.19], "Hf199": [-1.69, -1.02, 0.75], "O203": [-0.33, 1.6, 2.12], "O175": [-0.43, -1.62, 2.26], "N122": [-0.14, 1.99, -2.06], "N111": [-1.77, -0.51, -2.2], "Hf137": [0.85, 0.11, 2.77], "O224": [-1.31, -2.7, -0.25], "O213": [-2.34, 2.0, -0.04], "O308": [1.87, 2.52, -0.13], "N127": [0.74, -2.14, -2.2], "N121": [2.35, 0.3, -2.16], "O233": [-2.76, 0.41, 1.92], "Ti116": [-2.24, 1.61, -2.18], "O155": [2.75, 1.12, 1.95]}, "PBEsol's initial-state changes of the near atoms' lines, with no hole, eV": {"Ti129 2p": 0.21, "Hf201 4f": -0.15, "Hf199 4f": -0.51, "O203 1s": -0.32, "O175 1s": -0.49, "N122 1s": -0.18, "N111 1s": -0.41, "Hf137 4f": -0.29, "O224 1s": -0.3, "O213 1s": -0.27, "O308 1s": -0.13, "N127 1s": -0.12, "N121 1s": -0.16, "O233 1s": -0.16, "Ti116 2p": 0.06, "O155 1s": -0.33}}], "agreement_of_the_functionals_on_the_changes": {"margin": 0.1, "all methods": {"on_each_atom's_sign": {"agree": 3, "disagree": 0}, "on_each_pair's_order": {"agree": 3, "disagree": 0}}, "LAK against r²SCAN": {"on_each_atom's_sign": {"agree": 3, "disagree": 0}, "on_each_pair's_order": {"agree": 3, "disagree": 0}, "mean_difference": 0.0367, "mean_absolute_difference_as_percent_of_the_mean_size": 8.1, "mean_absolute_difference_in_changes_between_atoms_as_percent_of_their_mean_size": 3.4}, "PBEsol against r²SCAN": {"on_each_atom's_sign": {"agree": 3, "disagree": 0}, "on_each_pair's_order": {"agree": 3, "disagree": 0}, "mean_difference": -0.0233, "mean_absolute_difference_as_percent_of_the_mean_size": 12.6, "mean_absolute_difference_in_changes_between_atoms_as_percent_of_their_mean_size": 13.8}}, "median minutes for one hole on 32 CPUs, with each functional starting from the last one's orbitals": {"PBEsol": 23.7, "r²SCAN": 12.9, "LAK": 13.3}, "run_times": ["single points of the ground state in VASP, in PBEsol, then r²SCAN, then LAK, 2 runs (311 to 312 atoms): 2,135 to 3,873 s each on 32 vCPUs (AMD EPYC).", "single points with a core hole in VASP, in PBEsol, then r²SCAN, then LAK, 18 runs (311 to 312 atoms): 1,984 to 17,104 s each on 32 vCPUs (AMD EPYC, Intel Xeon)."]}